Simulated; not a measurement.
{"material": "rutile TiO₂, as a (111) film clamped to the lattice of WO₂", "wanted": "its permittivity, soft modes and gap, as a capacitor's dielectric", "series": ["rutile TiO₂, as a (hkl) film clamped to the lattice of WO₂: the film's plane changes", "rutile TiO₂, as a (111) film clamped to the lattice of an electrode: the electrode changes", "rutile TiO₂, as a (111) film strained towards the lattice of WO₂: the share of the misfit changes"], "method": "Plane-wave PAW DFT in VASP 6.6.1 (a patched build, r10), at 0 K and without spin, in a neutral periodic cell, Ti₈O₁₆. It has a cutoff of 600 eV, mostly the GW potentials, a correction for Pulay stress, and 16 k-points, moved a quarter of a step off Γ. The learned potential PET-MAD searched for distortions from 33 shaken starts, and PBEsol relaxed its lowest 3 minima and went on from the lowest. Each functional relaxed the atoms and the lattice itself, and went on downhill wherever a vibration at Γ was unstable, alone or with a strain, whose stiffness was taken from the learned potential. So only distortions with this cell's period were tried. The film is a bulk cell with no surfaces, which can stretch and shear out of its plane. Its strain is counted from the stress-free cell's lattice in the same functional, made tetragonal at its own volume, and is positive in tension. The electrode gives only its lattice, which is relaxed in that functional without spin, in a cell that lets its W atoms pair. The misfit is between the two crystals' lattices, each averaged to its ideal phase's symmetry. Force constants are by central differences: along all 69 directions in PBEsol, and along the soft and polar ones (10 in r²SCAN+rVV10 and 10 in the LDA) in the others, with PBEsol's between the rest. Optical permittivities and Born charges are by perturbation theory, which VASP doesn't have for meta-GGAs. So each permittivity that is labelled r²SCAN+rVV10 has that functional's structure and forces, but PBEsol's optical part and Born charges on that structure. For fields of 1 MV/cm, the atoms are relaxed at fixed strain under the field's forces on their zero-field Born charges, with the symmetry that the field leaves. Gaps are on a finer mesh through Γ. A hybrid's is for the r²SCAN+rVV10 structure, as PBEsol's gap there plus the hybrid's change from it on a coarse mesh. The dielectric-dependent hybrid is PBE0 with its share of exact exchange set to 1 over PBEsol's mean optical permittivity there.", "definitions": "Permittivities are relative and at fixed strain, for one domain with classical ions at 0 K, and have no part from moving walls, hopping defects or carriers. a, b and c are the conventional axes of the ideal rutile structure, as this cell deforms them. Where it shears them, values along a, b and c are along the three perpendicular directions that lie nearest to them. A mean is a third of the trace. A numerical range is for every force constant being 0.1 eV/Å² stiffer or softer, and a permittivity is given as over a value where a direction that carries a dipole is too flat to resolve. The permittivity between two fields is the change in electric displacement over the change in field, each applied to the relaxed cell. An axis's soft mode is the lowest transverse vibration that gives at least a tenth of the ions' permittivity along it, or else the one that gives most. Where several give about a tenth, a slight change in the forces can change which that is. Even with no strain, a film's plane can split equal vibrations, and so their share. A negative frequency is an imaginary one. A polar distortion is one that allows a polarisation which the ions on their ideal sites wouldn't, and may be only a dopant's off-centring. Shifts are from the nearest ideal sites, less the anions' mean shift. Their polarisation has no part from the electrons, and includes that of the atoms that move around a dopant or vacancy, which isn't ferroelectricity. Space groups hold within 0.012 Å, and coordinations are Hoppe's effective ones. A cell's framework is the bonds of the cations on Ti's sites, up to 1.3 times each one's mean length. The cell counts as its phase while it keeps most of the ideal framework's bonds, gains few others, and keeps roughly its shape, so it may be tilted, distorted, or rebuilt around a dopant.", "known_errors": ["Against measurements, where the first method is judged by marks that were set beforehand. In these checks alone, a cell with any polar distortion counts as having a 1/ε of 0, since none of the measured crystals is ferroelectric.", "1/ε of rutile, anatase, SnO₂ and GeO₂ at room temperature, in r²SCAN+rVV10, PBEsol and the LDA: 7 values are off by a mean 27%, 31% and 21%, or with signs −23%, −31% and −19% (mark 20%). That misses.", "1/ε of rutile, titanates and BaZrO₃ under 50 K, in r²SCAN+rVV10, PBEsol and the LDA: 6 values are off by a mean 32%, 49% and 31%, or with signs −27%, −49% and −2.7% (mark 20%). That misses.", "1/ε between undoped oxides or their axes, in r²SCAN+rVV10, PBEsol and the LDA: 20 changes are off by 23%, 24% and 26% of their mean size (mark 50%); the sign is right in 20, 20 and 20 of 20 (mark 80%). That passes. Scored again afterwards, with each polar cell's own permittivity: 20 changes are off by 24%, 26% and 26% of their mean size; the sign is right in 20, 19 and 20 of 20.", "Anatase's soft mode under strain, with no measurement on strained rutile, in r²SCAN+rVV10, PBEsol and the LDA: 3 changes are off by 113%, 121% and 62% of their mean size (mark 50%); the sign is right in 3, 3 and 3 of 3 (mark 100%). That misses.", "SrTiO₃'s permittivity between ±1 MV/cm at room temperature, from a fit that is probably extrapolated, and which of two directions in rutile a field lowers more, in r²SCAN+rVV10, PBEsol and the LDA: 1 value is off by 39%, 54% and 17%, or with signs 39%, 54% and 17% (mark 30%); the sign is right in 1, 1 and 1 of 1 (mark 100%). That misses.", "Undoped oxides' soft modes at room temperature, in r²SCAN+rVV10, PBEsol and the LDA: 11 values are off by a mean 17%, 27% and 15%, or with signs −14%, −27% and −9% (mark 15%). That misses.", "Lattice constants from rutile to RuO₂, IrO₂ and SnO₂, in r²SCAN+rVV10, PBEsol and the LDA: 6 changes are off by 10%, 17% and 16% of their mean size (mark 20%); the sign is right in 6, 6 and 6 of 6 (mark 100%). That passes.", "Undoped oxides' lattice constants at room temperature, in r²SCAN+rVV10, PBEsol and the LDA: 12 values are off by a mean 0.2%, 0.3% and 1.2%, or with signs −0.2%, −0.3% and −1.2% (mark 0.5%). That passes.", "Undoped oxides' optical permittivity, which for the first method is PBEsol's on its structure, in r²SCAN+rVV10, PBEsol and the LDA: 7 values are off by a mean 15%, 16% and 15%, or with signs 15%, 16% and 15% (mark 10%). That misses.", "Undoped oxides' gaps, mostly optical ones, in HSE06, the dielectric-dependent hybrid, r²SCAN+rVV10, PBEsol and the LDA: 18 values are off by a mean 8%, 6%, 29%, 42% and 40%, or with signs −2.6%, 3.0%, −29%, −42% and −40% (mark 10%); 11 changes are off by 38%, 20%, 38%, 48% and 43% of their mean size (mark 50%); the sign is right in 10, 11, 10, 9 and 10 of 11 (mark 80%). That passes.", "Undoped rutile TiO₂ is much too soft here. Its permittivity in r²SCAN+rVV10 is about 270 along a and 440 along c, against a measured 90 and 167 at room temperature, and 115 and 251 at 4 K (Samara and Peercy). So it probably turns polar too readily with strain or dopants. In PBEsol even the stress-free crystal distorts, by its vibration at (½, ½, ¼), which the real one doesn't.", "A ferroelectric cell's permittivity is that of one frozen domain. So a dopant or strain that makes it more polar can lower it here, and yet raise it at room temperature, by bringing the Curie point nearer. No such permittivity has a check against measurements.", "A finer k-mesh moved a soft mode's force constant by up to 0.1 eV/Å² in rutile, anatase and SrTiO₃, which is about 3% of a permittivity of 100, and 30% of one of 1,000. Equivalent axes can differ by as much. Four cases were repeated whole on finer meshes, which moved their gaps by under 1%.", "In the first 63 repeats in Quantum ESPRESSO, with other potentials, PBEsol's 1/ε differed by a median 3%. Soft crystals differed more: KTaO₃'s permittivity was about 330 here and 2,500 there, and BaO's 109 and 75.", "The learned potential slightly favours polar forms. Of the first 135 cells that were searched again from another seed, two ended lower, by 1 and 4 meV per formula unit. "], "static_permittivity_normal_to_the_film": {"r²SCAN+rVV10": 98.0, "PBEsol": 109, "LDA": 89.5}, "static_permittivity_along_a_b_c": {"r²SCAN+rVV10": [67.8, 67.8, 135], "PBEsol": [81.6, 81.6, 151], "LDA": [62.6, 62.6, 128]}, "mean_static_permittivity": {"r²SCAN+rVV10": 90.2, "PBEsol": 105, "LDA": 84.4}, "principal_static_permittivities": {"r²SCAN+rVV10": [44.4, 85.1, 141], "PBEsol": [42.9, 104, 168], "LDA": [41.4, 76.8, 135]}, "optical_permittivity_along_a_b_c": {"PBEsol on the r²SCAN+rVV10 structure": [6.3, 6.3, 8.12], "PBEsol": [6.25, 6.25, 8.09], "LDA": [6.35, 6.35, 8.18]}, "normal to the film": {"static_permittivity's_numerical_range": {"r²SCAN+rVV10": [94.8, 101], "PBEsol": [105, 114], "LDA": [86.9, 92.5]}, "permittivity_between_fields_of_±1_MV_per_cm": {"r²SCAN+rVV10": 95.8, "PBEsol": 107, "LDA": 88.7}, "polarisation_gained_in_each_field_uC_per_cm2": {"r²SCAN+rVV10": [8.39, 8.39], "PBEsol": [9.35, 9.35], "LDA": [7.77, 7.77]}, "energy_stored_in_each_field_J_per_cm3": {"r²SCAN+rVV10": [4.14, 4.14], "PBEsol": [4.6, 4.6], "LDA": [3.86, 3.86]}}, "soft_mode_along_a_b_c_per_cm": {"r²SCAN+rVV10": [128, 128, 97], "PBEsol": [128, 128, 94], "LDA": [134, 134, 96]}, "its_share_of_the_ions'_permittivity": {"r²SCAN+rVV10": [0.16, 0.16, 0.15], "PBEsol": [0.12, 0.12, 0.29], "LDA": [0.15, 0.15, 0.22]}, "the_cell's_lowest_and_highest_optical_vibration_per_cm": {"PBEsol": [61, 780]}, "gap_eV": {"r²SCAN+rVV10": 2.46, "PBEsol": 2.11, "LDA": 2.08, "HSE06": 3.65, "dielectric-dependent hybrid": 3.42}, "dielectric-dependent_hybrid's_share_of_exact_exchange": 0.145, "space_group": {"r²SCAN+rVV10": "C2/c", "PBEsol": "C2/c", "LDA": "C2/c"}, "a_b_c_A": {"r²SCAN+rVV10": [4.744, 4.744, 2.927], "PBEsol": [4.748, 4.748, 2.918], "LDA": [4.716, 4.716, 2.895]}, "angles_deg": {"r²SCAN+rVV10": [91.0, 91.0, 93.5], "PBEsol": [91.1, 91.1, 93.5], "LDA": [91.2, 91.2, 93.5]}, "volume_per_formula_unit_A3": {"r²SCAN+rVV10": 32.86, "PBEsol": 32.83, "LDA": 32.11}, "mean_polar_shift_of_Ti_along_a_b_c_A": {"r²SCAN+rVV10": [0.0, 0.0, 0.0], "PBEsol": [0.0, 0.0, 0.0], "LDA": [0.0, 0.0, 0.0]}, "as_a_film": {"normal_along_a_b_c": [0.47, 0.47, 0.74], "electrode's_a_c_A": {"r²SCAN+rVV10": [4.887, 2.772], "PBEsol": [4.89, 2.769], "LDA": [4.86, 2.755]}, "strain_of_a_c_that_sets_the_plane_percent": {"r²SCAN+rVV10": [6.62, -6.06], "PBEsol": [6.46, -5.8], "LDA": [6.77, -5.62]}, "mean_stress_in_the_plane_GPa": {"r²SCAN+rVV10": 7.7, "PBEsol": 6.7, "LDA": 8.7}, "energy_over_the_stress-free_cell_meV_per_formula_unit": {"r²SCAN+rVV10": 95.9, "PBEsol": 77.6, "LDA": 110.2}}, "what_explains_them_in_r²SCAN+rVV10": {"by_element": {"Ti": {"mean_bond_A": 1.937, "shortest_bond_A": 1.822, "coordination": 5.3, "largest_shift_A": 0.27, "mean_PBEsol_born_charge_along_a_b_c_e": [5.37, 5.37, 7.29]}, "O": {"largest_shift_A": 0.07, "mean_PBEsol_born_charge_along_a_b_c_e": [-2.69, -2.69, -3.65]}}, "framework's_bonds": {"ideal": 48, "lost": 0, "new": 0}, "valence_edge": {"over_the_mean_potential_at_the_oxygen_cores_eV": 122.62, "elements'_shares": {"O": 0.96}}, "conduction_edge": {"over_the_mean_potential_at_the_oxygen_cores_eV": 125.08, "elements'_shares": {"Ti": 0.94, "O": 0.06}}}, "changes": {"from": "rutile TiO₂, as a (111) film at 0% biaxial strain", "1000 over the static permittivity normal to the film": {"r²SCAN+rVV10": 7.4, "PBEsol": 7.4, "LDA": 7.5, "methods_agree_on_the_sign": "yes"}, "1000 over the mean static permittivity": {"r²SCAN+rVV10": 8.0, "PBEsol": 7.4, "LDA": 7.7, "methods_agree_on_the_sign": "yes"}, "the permittivity between fields of ±1 MV/cm normal to the film": {"r²SCAN+rVV10": -158.2, "PBEsol": -228.0, "LDA": -131.3, "methods_agree_on_the_sign": "yes"}, "the gap, in eV": {"r²SCAN+rVV10": 0.25, "PBEsol": 0.24, "LDA": 0.24, "HSE06": 0.25, "dielectric-dependent hybrid": 0.42, "methods_agree_on_the_sign": "yes"}}, "second_code": {"method": "PBEsol in Quantum ESPRESSO 7.5, with PseudoDojo's norm-conserving potentials at 100 Ry, on VASP's PBEsol structure and k-points. It has its own optical permittivity, Born charges and forces, with the ions free only along VASP's responses to fields. A negative inverse means that this structure is unstable there.", "1000_over_each_principal_static_permittivity": {"VASP": [6.0, 9.7, 23.3], "Quantum ESPRESSO": [6.2, 10.0, 23.9]}, "mean_optical_permittivity": {"VASP": 6.86, "Quantum ESPRESSO": 6.78}, "its_pressure_less_VASP's_GPa": -0.5}, "r²SCAN+rVV10_structure": {"cell_A": [[4.591, 4.591, 0.296], [4.887, -4.887, 0.0], [-4.442, 0.445, -5.988]], "fractional_positions": {"Ti": "0.3741 0.9133 0.7490; 0.1259 0.5867 0.2510; 0.8741 0.3358 0.7490; 0.2500 0.2500 0.5000; 0.6259 0.1642 0.2510; 0.0000 0.9710 0.0000; 0.7500 0.7500 0.5000; 0.5000 0.5290 0.0000", "O": "0.3726 0.1795 0.7459; 0.3749 0.5596 0.7492; 0.0576 0.7527 0.5023; 0.4424 0.7473 0.4977; 0.1274 0.3205 0.2541; 0.1251 0.9404 0.2508; 0.1921 0.4918 0.9975; 0.8726 0.0663 0.7459; 0.8749 0.6896 0.7492; 0.5576 0.2496 0.5023; 0.9424 0.2504 0.4977; 0.6274 0.4337 0.2541; 0.3079 0.0082 0.0025; 0.6921 0.0057 0.9975; 0.6251 0.8104 0.2508; 0.8079 0.4943 0.0025"}}, "run_times": ["a search with the learned potential PET-MAD, 3 runs (12 to 24 atoms): 47 to 74 s each on 16 vCPUs (AMD EPYC).", "PBEsol permittivity and Born charges by perturbation theory in Quantum ESPRESSO (24 atoms): 2,678 s on 16 vCPUs (AMD EPYC).", "PBEsol forces on displaced atoms in Quantum ESPRESSO, 3 runs (24 atoms): 856 to 1,396 s each on 16 vCPUs (AMD EPYC, Intel Xeon)."]}